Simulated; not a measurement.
{"material": "amorphous LaPO₄ on Ge", "family": "amorphous insulators on silicon, germanium and other cubic channels", "design": {"channel": "Ge", "host": "La", "guest": "P", "share": 0.5, "nitrogen": 0}, "what": "one periodic stack of amorphous LaPO₄ and Ge(001), with two interfaces", "formula": "La21Ge88O100P21", "method": "A stack is periodic, with two abrupt interfaces on Ge(001), and has no native oxide, interlayer, hydrogen or fixed charge. The insulator has just enough extra anions to take the electrons of the faces' cut bonds. The insulator was melted and quenched between the faces by the learned potential PET-MAD, with every mass set to 25 u, under restraints that keep the channel whole, its back bonds free of anions, the anions apart and the film unpolarised. Then r²SCAN relaxed it for up to about eight steps at one k-point, with the channel's inner planes held, and lined up the two sides by the potentials at their atoms. The insulator's edges are medians over 6 cells of the glass alone, which PET-MAD quenched and r²SCAN relaxed. They are from PBE0 with 1/ε∞ of exact exchange, in one snapshot of PET-MAD's zero-point and 300 K vibrations. The channel's edges are HSE06's at r²SCAN's lattice, with the valence edge raised as spin–orbit coupling raises r²SCAN's. The code is our DFT code, but for the channel's lattice and spin–orbit shift and the glass's ε∞, which are VASP's.", "check_against_measurements": {"summary": "This method failed its check, against internal photoemission from one group on 12 channels and photoemission from seven groups on silicon. Between channels, a change in the insulator's conduction edge over the channel's valence edge was 0.68 eV off (root mean square), where 0.5 was allowed and predicting no change gives 0.70. A change of insulator was 0.69 eV off for electrons, against 0.64, and 0.87 for holes, against 0.92. Without silica, both were about twice as far off as predicting no change. Against internal photoemission, the conduction edges of insulators other than silica lay 0.5 eV too low on silicon, on average, and 0.5 eV too high on germanium. Barriers for holes were 0.7 eV too high on average, and Al₂O₃'s and HfO₂'s on silicon 0.9 to 2.3 eV too high. Nine of the alloy channels weren't compared, SiGe among them. The channel's gap, which the barrier for electrons subtracts, is unchecked, as are the density, the permittivity and the bonds.", "properties": {}}, "caveats": ["The potential feels no long-range field, and it sets where the ions near the interface end up, and so the interface's dipole. Melting eight pairs again in r²SCAN moved their mean barriers by up to 0.7 eV, and the standard errors leave that out.", "A stack has a gap if r²SCAN gives it over 0.3 eV at its one k-point. The others are averaged in, and the mean is unsound if they are the majority.", "By our own rule, a cell is partly crystallised if its cations' strongest Bragg peak is over half a perfect crystal's. Glassy ones have 0.15 to 0.4 of it, and some lie between.", "The hybrid's gaps of these glasses can miss those of real films by about 2 eV either way. Silica's is 9.9 eV against a measured 8.9 (Afanas'ev and Stesmans, 2000)."], "against_photoemission": "This very pair wasn't compared. In the check's Hf₂La₂O₇ on Ge, the insulator's conduction edge over the channel's valence edge is 0.71 eV above one group's measured value, and the barrier for holes is 0.65 eV below what follows from that group's gap of the insulator. This design may miss by another amount.", "this_stack": {"electron_barrier_ev": 3.437, "hole_barrier_ev": 3.44, "r2scan_gap_at_one_k_point_ev": 0.917}, "mean_of_all_stacks": {"electron_barrier_ev": 3.884, "hole_barrier_ev": 2.993, "percent_with_a_gap": 90.0}, "partly_crystallised": false, "strongest_bragg_peak_of_the_cations": 0.157, "mean_atom_of_the_channel_faces": {"bonds_to_insulator_anions": 2.062, "bonds_to_insulator_cations": 0.0, "bonds_along_the_face": 0.0, "share_with_under_four_bonds": 0.0}, "largest_force_left_ev_angstrom": 0.341, "quench_ps": 14.1, "structure_from_learned_potential": {"lattice_angstrom": [[11.361, 0.0, 0.0], [0.0, 11.361, 0.0], [0.0, 0.0, 33.015]], "sites_fractional": [["Ge", 0.9781, 0.9796, 0.4278], ["Ge", 0.2783, 0.271, 0.4293], ["Ge", 0.0288, 0.5176, 0.4352], ["Ge", 0.2267, 0.7428, 0.4327], ["Ge", 0.5316, 0.0102, 0.4301], ["Ge", 0.7318, 0.229, 0.43], ["Ge", 0.4829, 0.4757, 0.429], ["Ge", 0.7768, 0.7717, 0.425], ["Ge", 0.1314, 0.3808, 0.389], ["Ge", 0.3831, 0.1204, 0.3894], ["Ge", 0.1229, 0.8741, 0.3865], ["Ge", 0.3753, 0.6311, 0.3912], ["Ge", 0.626, 0.3696, 0.3868], ["Ge", 0.8741, 0.1272, 0.387], ["Ge", 0.6336, 0.8786, 0.3839], ["Ge", 0.8849, 0.6172, 0.3893], ["Ge", 0.004, 0.2533, 0.3462], ["Ge", 0.2511, 0.002, 0.3459], ["Ge", 0.9994, 0.7475, 0.3442], ["Ge", 0.2539, 0.5048, 0.3453], ["Ge", 0.499, 0.2478, 0.3441], ["Ge", 0.7549, 0.0043, 0.3424], ["Ge", 0.5014, 0.7506, 0.3456], ["Ge", 0.7507, 0.5007, 0.3459], ["Ge", 0.125, 0.125, 0.3011], ["Ge", 0.375, 0.375, 0.3011], ["Ge", 0.125, 0.625, 0.3011], ["Ge", 0.375, 0.875, 0.3011], ["Ge", 0.625, 0.125, 0.3011], ["Ge", 0.875, 0.375, 0.3011], ["Ge", 0.625, 0.625, 0.3011], ["Ge", 0.875, 0.875, 0.3011], ["Ge", 0.0, 0.0, 0.2581], ["Ge", 0.25, 0.25, 0.2581], ["Ge", 0.0, 0.5, 0.2581], ["Ge", 0.25, 0.75, 0.2581], ["Ge", 0.5, 0.0, 0.2581], ["Ge", 0.75, 0.25, 0.2581], ["Ge", 0.5, 0.5, 0.2581], ["Ge", 0.75, 0.75, 0.2581], ["Ge", 0.125, 0.375, 0.2151], ["Ge", 0.375, 0.125, 0.2151], ["Ge", 0.125, 0.875, 0.2151], ["Ge", 0.375, 0.625, 0.2151], ["Ge", 0.625, 0.375, 0.2151], ["Ge", 0.875, 0.125, 0.2151], ["Ge", 0.625, 0.875, 0.2151], ["Ge", 0.875, 0.625, 0.2151], ["Ge", 0.0, 0.25, 0.1721], ["Ge", 0.25, 0.0, 0.1721], ["Ge", 0.0, 0.75, 0.1721], ["Ge", 0.25, 0.5, 0.1721], ["Ge", 0.5, 0.25, 0.1721], ["Ge", 0.75, 0.0, 0.1721], ["Ge", 0.5, 0.75, 0.1721], ["Ge", 0.75, 0.5, 0.1721], ["Ge", 0.125, 0.125, 0.129], ["Ge", 0.375, 0.375, 0.129], ["Ge", 0.125, 0.625, 0.129], ["Ge", 0.375, 0.875, 0.129], ["Ge", 0.625, 0.125, 0.129], ["Ge", 0.875, 0.375, 0.129], ["Ge", 0.625, 0.625, 0.129], ["Ge", 0.875, 0.875, 0.129], ["Ge", 0.0065, 0.9983, 0.0847], ["Ge", 0.2522, 0.243, 0.0866], ["Ge", 0.9973, 0.5025, 0.0859], ["Ge", 0.2502, 0.7492, 0.0843], ["Ge", 0.5043, 0.9995, 0.0851], ["Ge", 0.7471, 0.2546, 0.0841], ["Ge", 0.4953, 0.505, 0.0849], ["Ge", 0.7471, 0.7497, 0.0856], ["Ge", 0.1242, 0.3713, 0.048], ["Ge", 0.3807, 0.1244, 0.0415], ["Ge", 0.1334, 0.8729, 0.0379], ["Ge", 0.368, 0.6254, 0.0397], ["Ge", 0.6161, 0.3814, 0.0408], ["Ge", 0.8783, 0.1258, 0.0448], ["Ge", 0.6137, 0.8617, 0.0416], ["Ge", 0.8666, 0.6205, 0.0421], ["Ge", 0.0082, 0.2481, 0.0016], ["Ge", 0.2957, 0.9693, 0.9961], ["Ge", 0.9689, 0.773, 0.0016], ["Ge", 0.2459, 0.4798, 0.0018], ["Ge", 0.4675, 0.2834, 0.9975], ["Ge", 0.764, 0.9819, 0.0076], ["Ge", 0.4949, 0.7332, 0.9905], ["Ge", 0.7163, 0.5262, 0.9964], ["O", 0.1039, 0.3161, 0.7191], ["P", 0.4926, 0.697, 0.6306], ["P", 0.1231, 0.1286, 0.4984], ["O", 0.9511, 0.6832, 0.6147], ["O", 0.9859, 0.9641, 0.6086], ["P", 0.1869, 0.1495, 0.9372], ["La", 0.4618, 0.3563, 0.6552], ["La", 0.9095, 0.7776, 0.7976], ["O", 0.0885, 0.0976, 0.9111], ["O", 0.5874, 0.6669, 0.5311], ["O", 0.757, 0.4405, 0.8484], ["O", 0.885, 0.111, 0.7656], ["O", 0.8802, 0.469, 0.601], ["O", 0.0403, 0.2157, 0.5185], ["O", 0.4423, 0.0578, 0.8699], ["P", 0.693, 0.8339, 0.8912], ["O", 0.2807, 0.9965, 0.7144], ["La", 0.1135, 0.9903, 0.8474], ["P", 0.3999, 0.4541, 0.7522], ["O", 0.6522, 0.4101, 0.6719], ["O", 0.2221, 0.0012, 0.6391], ["O", 0.0237, 0.2451, 0.6514], ["La", 0.5712, 0.8961, 0.5361], ["O", 0.4447, 0.6406, 0.9471], ["P", 0.939, 0.5582, 0.6288], ["P", 0.8674, 0.0298, 0.6047], ["O", 0.885, 0.2882, 0.7063], ["O", 0.1024, 0.0648, 0.7782], ["O", 0.3637, 0.7387, 0.6337], ["La", 0.7505, 0.0894, 0.8181], ["O", 0.4978, 0.5737, 0.6104], ["O", 0.2519, 0.8266, 0.4782], ["La", 0.5313, 0.0301, 0.9305], ["O", 0.5282, 0.2376, 0.951], ["O", 0.5665, 0.7917, 0.6081], ["P", 0.01, 0.3142, 0.8353], ["O", 0.4122, 0.8784, 0.9747], ["O", 0.1399, 0.3488, 0.5854], ["O", 0.8728, 0.8772, 0.4489], ["O", 0.7683, 0.9584, 0.5849], ["O", 0.3337, 0.5422, 0.7242], ["La", 0.142, 0.793, 0.6181], ["P", 0.5771, 0.2189, 0.5818], ["P", 0.9522, 0.7679, 0.9076], ["O", 0.392, 0.7387, 0.8807], ["O", 0.9388, 0.2825, 0.955], ["O", 0.5918, 0.1929, 0.6292], ["O", 0.2722, 0.5606, 0.9076], ["O", 0.4705, 0.5348, 0.879], ["O", 0.8163, 0.0686, 0.6467], ["O", 0.4553, 0.279, 0.8572], ["P", 0.39, 0.6233, 0.9049], ["O", 0.249, 0.5395, 0.5838], ["O", 0.1236, 0.6365, 0.4484], ["O", 0.7327, 0.3853, 0.7734], ["O", 0.437, 0.3467, 0.7264], ["O", 0.6914, 0.9632, 0.8767], ["O", 0.1736, 0.7757, 0.5487], ["O", 0.0309, 0.11, 0.7099], ["P", 0.1987, 0.697, 0.8004], ["O", 0.1776, 0.7151, 0.6833], ["P", 0.6689, 0.8388, 0.7469], ["O", 0.8205, 0.5756, 0.79], ["O", 0.5527, 0.5289, 0.4763], ["La", 0.1135, 0.1418, 0.593], ["O", 0.1384, 0.1671, 0.9814], ["O", 0.3796, 0.8437, 0.5416], ["O", 0.3239, 0.1469, 0.816], ["O", 0.791, 0.2823, 0.4737], ["P", 0.8032, 0.449, 0.8055], ["O", 0.3305, 0.1721, 0.6724], ["O", 0.6751, 0.7456, 0.8575], ["O", 0.5387, 0.6858, 0.6748], ["O", 0.325, 0.6475, 0.5118], ["O", 0.0392, 0.8658, 0.9046], ["O", 0.258, 0.4179, 0.6477], ["P", 0.0074, 0.245, 0.6972], ["P", 0.4455, 0.1541, 0.8374], ["O", 0.9342, 0.3917, 0.8046], ["O", 0.0531, 0.042, 0.4708], ["O", 0.9396, 0.2072, 0.8486], ["La", 0.6208, 0.3659, 0.8996], ["O", 0.5462, 0.1357, 0.8075], ["O", 0.4297, 0.9707, 0.6617], ["O", 0.2826, 0.0497, 0.9459], ["O", 0.3169, 0.4, 0.7837], ["O", 0.974, 0.9141, 0.7444], ["O", 0.6862, 0.7132, 0.4667], ["O", 0.6372, 0.6588, 0.9898], ["La", 0.1254, 0.5425, 0.7086], ["O", 0.9254, 0.9522, 0.8344], ["O", 0.1869, 0.0612, 0.5313], ["O", 0.6091, 0.8277, 0.9267], ["O", 0.379, 0.3762, 0.453], ["O", 0.2416, 0.2535, 0.9168], ["O", 0.3061, 0.7565, 0.7791], ["O", 0.7551, 0.5341, 0.5074], ["La", 0.8659, 0.1075, 0.9168], ["O", 0.9678, 0.7043, 0.9501], ["O", 0.8999, 0.5427, 0.6731], ["O", 0.5062, 0.5207, 0.77], ["La", 0.3624, 0.7782, 0.7087], ["P", 0.654, 0.6102, 0.496], ["O", 0.2163, 0.1951, 0.472], ["La", 0.6296, 0.9689, 0.6456], ["O", 0.6899, 0.2843, 0.5698], ["La", 0.4298, 0.513, 0.5464], ["O", 0.1054, 0.6477, 0.7704], ["O", 0.6259, 0.1253, 0.4471], ["P", 0.2815, 0.7728, 0.5215], ["O", 0.9504, 0.6694, 0.8769], ["La", 0.9682, 0.4854, 0.9296], ["La", 0.8798, 0.3618, 0.5254], ["O", 0.5086, 0.9319, 0.474], ["P", 0.3152, 0.0376, 0.6713], ["O", 0.1243, 0.5026, 0.9698], ["La", 0.2575, 0.1976, 0.7525], ["O", 0.7156, 0.1964, 0.8859], ["O", 0.8987, 0.1484, 0.5835], ["O", 0.1246, 0.2866, 0.8139], ["O", 0.722, 0.8957, 0.7852], ["O", 0.8241, 0.8246, 0.9097], ["P", 0.9918, 0.0434, 0.7519], ["O", 0.9915, 0.4573, 0.4805], ["O", 0.5496, 0.7787, 0.758], ["O", 0.7192, 0.0551, 0.9628], ["O", 0.5542, 0.1004, 0.562], ["O", 0.7572, 0.7428, 0.7336], ["O", 0.7568, 0.4754, 0.9475], ["La", 0.2731, 0.4011, 0.8594], ["O", 0.2546, 0.5991, 0.8254], ["O", 0.6466, 0.9295, 0.7138], ["La", 0.7006, 0.537, 0.7216], ["O", 0.1299, 0.7929, 0.8235], ["O", 0.0779, 0.5163, 0.6326], ["O", 0.0445, 0.3953, 0.8708], ["O", 0.8873, 0.8999, 0.9869], ["P", 0.1866, 0.4503, 0.6101], ["La", 0.7952, 0.2935, 0.6398], ["O", 0.4723, 0.3077, 0.5794], ["O", 0.3594, 0.3874, 0.9807], ["La", 0.4878, 0.6846, 0.8213]]}, "structure_after_r2scan": {"lattice_angstrom": [[11.361, 0.0, 0.0], [0.0, 11.361, 0.0], [0.0, 0.0, 33.015]], "sites_fractional": [["Ge", 0.9722, 0.9799, 0.4275], ["Ge", 0.2732, 0.27, 0.4276], ["Ge", 0.0259, 0.5166, 0.4339], ["Ge", 0.2238, 0.7375, 0.4293], ["Ge", 0.5273, 0.0115, 0.4289], ["Ge", 0.728, 0.2264, 0.4271], ["Ge", 0.4773, 0.473, 0.4268], ["Ge", 0.771, 0.7721, 0.4258], ["Ge", 0.1275, 0.38, 0.3881], ["Ge", 0.3789, 0.1202, 0.389], ["Ge", 0.1204, 0.8758, 0.3867], ["Ge", 0.373, 0.6282, 0.3897], ["Ge", 0.6242, 0.3705, 0.386], ["Ge", 0.8709, 0.1242, 0.3856], ["Ge", 0.6299, 0.8782, 0.384], ["Ge", 0.8803, 0.6181, 0.3902], ["Ge", 0.0021, 0.2511, 0.3451], ["Ge", 0.2493, 0.0014, 0.3449], ["Ge", 0.9972, 0.747, 0.3443], ["Ge", 0.2518, 0.5021, 0.3442], ["Ge", 0.4978, 0.2467, 0.3436], ["Ge", 0.7524, 0.001, 0.3415], ["Ge", 0.5001, 0.7491, 0.3447], ["Ge", 0.7499, 0.5012, 0.3451], ["Ge", 0.125, 0.125, 0.3011], ["Ge", 0.375, 0.375, 0.3011], ["Ge", 0.125, 0.625, 0.3011], ["Ge", 0.375, 0.875, 0.3011], ["Ge", 0.625, 0.125, 0.3011], ["Ge", 0.875, 0.375, 0.3011], ["Ge", 0.625, 0.625, 0.3011], ["Ge", 0.875, 0.875, 0.3011], ["Ge", 0.0, 0.0, 0.2581], ["Ge", 0.25, 0.25, 0.2581], ["Ge", 0.0, 0.5, 0.2581], ["Ge", 0.25, 0.75, 0.2581], ["Ge", 0.5, 0.0, 0.2581], ["Ge", 0.75, 0.25, 0.2581], ["Ge", 0.5, 0.5, 0.2581], ["Ge", 0.75, 0.75, 0.2581], ["Ge", 0.125, 0.375, 0.2151], ["Ge", 0.375, 0.125, 0.2151], ["Ge", 0.125, 0.875, 0.2151], ["Ge", 0.375, 0.625, 0.2151], ["Ge", 0.625, 0.375, 0.2151], ["Ge", 0.875, 0.125, 0.2151], ["Ge", 0.625, 0.875, 0.2151], ["Ge", 0.875, 0.625, 0.2151], ["Ge", 0.0, 0.25, 0.1721], ["Ge", 0.25, 0.0, 0.1721], ["Ge", 0.0, 0.75, 0.1721], ["Ge", 0.25, 0.5, 0.1721], ["Ge", 0.5, 0.25, 0.1721], ["Ge", 0.75, 0.0, 0.1721], ["Ge", 0.5, 0.75, 0.1721], ["Ge", 0.75, 0.5, 0.1721], ["Ge", 0.125, 0.125, 0.129], ["Ge", 0.375, 0.375, 0.129], ["Ge", 0.125, 0.625, 0.129], ["Ge", 0.375, 0.875, 0.129], ["Ge", 0.625, 0.125, 0.129], ["Ge", 0.875, 0.375, 0.129], ["Ge", 0.625, 0.625, 0.129], ["Ge", 0.875, 0.875, 0.129], ["Ge", 0.007, 0.9991, 0.0853], ["Ge", 0.2519, 0.2432, 0.0873], ["Ge", 0.9954, 0.503, 0.0864], ["Ge", 0.2512, 0.7502, 0.0845], ["Ge", 0.505, 0.9976, 0.085], ["Ge", 0.7482, 0.2559, 0.0846], ["Ge", 0.497, 0.506, 0.085], ["Ge", 0.7459, 0.7502, 0.0861], ["Ge", 0.1246, 0.3729, 0.0493], ["Ge", 0.3841, 0.1295, 0.0422], ["Ge", 0.1336, 0.8752, 0.038], ["Ge", 0.3739, 0.6304, 0.0397], ["Ge", 0.6219, 0.3864, 0.0405], ["Ge", 0.881, 0.1286, 0.0454], ["Ge", 0.6122, 0.8576, 0.0407], ["Ge", 0.8648, 0.623, 0.0419], ["Ge", 0.0142, 0.25, 0.0024], ["Ge", 0.2973, 0.9762, 0.9986], ["Ge", 0.9676, 0.7757, 0.0036], ["Ge", 0.2484, 0.4845, 0.0054], ["Ge", 0.4698, 0.291, 0.9986], ["Ge", 0.7613, 0.9835, 0.0116], ["Ge", 0.4928, 0.7344, 0.9853], ["Ge", 0.7191, 0.5302, 0.994], ["O", 0.0994, 0.3054, 0.7181], ["P", 0.4815, 0.6942, 0.6295], ["P", 0.1174, 0.1323, 0.4974], ["O", 0.9684, 0.65, 0.6097], ["O", 0.9899, 0.9454, 0.6064], ["P", 0.1904, 0.1491, 0.938], ["La", 0.4659, 0.344, 0.6531], ["La", 0.8968, 0.7604, 0.7947], ["O", 0.0923, 0.0856, 0.9153], ["O", 0.585, 0.6517, 0.5316], ["O", 0.7716, 0.4373, 0.8499], ["O", 0.8768, 0.099, 0.7663], ["O", 0.8807, 0.4439, 0.599], ["O", 0.0476, 0.2245, 0.5209], ["O", 0.4616, 0.0551, 0.8672], ["P", 0.6728, 0.8234, 0.8973], ["O", 0.2714, 0.9928, 0.7142], ["La", 0.0882, 0.9757, 0.8495], ["P", 0.4026, 0.4703, 0.7536], ["O", 0.6572, 0.3921, 0.6665], ["O", 0.2342, 0.0169, 0.6383], ["O", 0.0215, 0.227, 0.6509], ["La", 0.5736, 0.8848, 0.5335], ["O", 0.396, 0.6501, 0.949], ["P", 0.9428, 0.5309, 0.6272], ["P", 0.8711, 0.0104, 0.6023], ["O", 0.8803, 0.2765, 0.7051], ["O", 0.0914, 0.0454, 0.7795], ["O", 0.3545, 0.7421, 0.6313], ["La", 0.7467, 0.0715, 0.8201], ["O", 0.4846, 0.5708, 0.6092], ["O", 0.2599, 0.82, 0.4741], ["La", 0.5303, 0.0426, 0.932], ["O", 0.5307, 0.2489, 0.9518], ["O", 0.5598, 0.7848, 0.6066], ["P", 0.0112, 0.2906, 0.8362], ["O", 0.4123, 0.8871, 0.9781], ["O", 0.2049, 0.3298, 0.5937], ["O", 0.8668, 0.8788, 0.4492], ["O", 0.7713, 0.9397, 0.5825], ["O", 0.322, 0.5599, 0.732], ["La", 0.1411, 0.7736, 0.6133], ["P", 0.5794, 0.2061, 0.5785], ["P", 0.922, 0.766, 0.9118], ["O", 0.3519, 0.7347, 0.881], ["O", 0.9483, 0.2861, 0.9559], ["O", 0.5927, 0.177, 0.6258], ["O", 0.2494, 0.5436, 0.9045], ["O", 0.4555, 0.5409, 0.8822], ["O", 0.8193, 0.0479, 0.6445], ["O", 0.4656, 0.2777, 0.8579], ["P", 0.3608, 0.6194, 0.9049], ["O", 0.2314, 0.5482, 0.5879], ["O", 0.1185, 0.6372, 0.4467], ["O", 0.721, 0.3701, 0.7779], ["O", 0.4802, 0.4076, 0.7217], ["O", 0.7035, 0.952, 0.8866], ["O", 0.1705, 0.7742, 0.5432], ["O", 0.0264, 0.0996, 0.7113], ["P", 0.1835, 0.6934, 0.8001], ["O", 0.1668, 0.7032, 0.6803], ["P", 0.651, 0.8264, 0.7478], ["O", 0.844, 0.5469, 0.7866], ["O", 0.5428, 0.53, 0.4738], ["La", 0.1162, 0.1347, 0.5914], ["O", 0.1475, 0.1749, 0.9824], ["O", 0.3829, 0.8246, 0.5386], ["O", 0.33, 0.1519, 0.8175], ["O", 0.7933, 0.2731, 0.4707], ["P", 0.8083, 0.4299, 0.8058], ["O", 0.3445, 0.173, 0.6801], ["O", 0.6477, 0.7502, 0.8601], ["O", 0.5241, 0.6845, 0.6739], ["O", 0.3141, 0.634, 0.5087], ["O", 0.9704, 0.8884, 0.9073], ["O", 0.273, 0.4444, 0.655], ["P", 0.0031, 0.2329, 0.6965], ["P", 0.455, 0.1553, 0.836], ["O", 0.9267, 0.3499, 0.8041], ["O", 0.0336, 0.059, 0.4698], ["O", 0.9519, 0.1784, 0.8517], ["La", 0.6278, 0.3708, 0.8991], ["O", 0.5511, 0.1405, 0.8045], ["O", 0.4338, 0.969, 0.666], ["O", 0.2901, 0.0547, 0.9479], ["O", 0.3274, 0.3785, 0.776], ["O", 0.9613, 0.9019, 0.7422], ["O", 0.6776, 0.7173, 0.4682], ["O", 0.6146, 0.6331, 0.9762], ["La", 0.1177, 0.5345, 0.7087], ["O", 0.9099, 0.9333, 0.8304], ["O", 0.1795, 0.0551, 0.528], ["O", 0.5765, 0.8263, 0.9293], ["O", 0.3742, 0.3744, 0.4508], ["O", 0.2399, 0.2508, 0.9147], ["O", 0.2851, 0.7671, 0.7812], ["O", 0.7502, 0.527, 0.5008], ["La", 0.8653, 0.1062, 0.9223], ["O", 0.9724, 0.7093, 0.9521], ["O", 0.8978, 0.5289, 0.6707], ["O", 0.4906, 0.5353, 0.7813], ["La", 0.3465, 0.776, 0.7081], ["P", 0.6471, 0.6047, 0.494], ["O", 0.2118, 0.1941, 0.4705], ["La", 0.6304, 0.9524, 0.6448], ["O", 0.6949, 0.2667, 0.5666], ["La", 0.4172, 0.5064, 0.546], ["O", 0.0912, 0.6503, 0.7687], ["O", 0.6174, 0.1298, 0.4448], ["P", 0.2802, 0.7633, 0.5175], ["O", 0.9423, 0.6742, 0.8797], ["La", 0.9883, 0.489, 0.9285], ["La", 0.8731, 0.3586, 0.5223], ["O", 0.5095, 0.933, 0.473], ["P", 0.3205, 0.0398, 0.6734], ["O", 0.1265, 0.518, 0.9749], ["La", 0.2429, 0.18, 0.7543], ["O", 0.7161, 0.1931, 0.8888], ["O", 0.9019, 0.1295, 0.5816], ["O", 0.1265, 0.2688, 0.8142], ["O", 0.7071, 0.8861, 0.7852], ["O", 0.7844, 0.7708, 0.9207], ["P", 0.9814, 0.0295, 0.7518], ["O", 0.9918, 0.455, 0.4792], ["O", 0.521, 0.7963, 0.7579], ["O", 0.7122, 0.0563, 0.9674], ["O", 0.5523, 0.0893, 0.5583], ["O", 0.7226, 0.7116, 0.7419], ["O", 0.7743, 0.4738, 0.9479], ["La", 0.2773, 0.39, 0.8549], ["O", 0.2432, 0.5888, 0.8209], ["O", 0.6575, 0.9064, 0.7109], ["La", 0.6884, 0.503, 0.722], ["O", 0.1117, 0.7771, 0.8275], ["O", 0.0725, 0.4685, 0.6348], ["O", 0.0405, 0.3798, 0.8696], ["O", 0.8804, 0.8985, 0.9893], ["P", 0.2007, 0.4467, 0.6157], ["La", 0.7959, 0.2715, 0.6367], ["O", 0.4791, 0.3002, 0.5767], ["O", 0.357, 0.3895, 0.9828], ["La", 0.4638, 0.7028, 0.8231]]}, "definitions": "The barrier for holes is the channel's valence edge less the insulator's, and that for electrons is the insulator's conduction edge less the channel's. By our own rule, the glass's valence edge passes over one filled level for every 20 anions, which in oxides usually puts it 0.2 to 0.7 eV under the highest, and with nitrogen can put it further. Its conduction edge passes over up to as many empty levels that are spread over fewer than ten atoms.", "run_times": ["r²SCAN and HSE06 on the channel's crystal in our DFT code (8 atoms): 44 s on 16 vCPUs (Intel Xeon).", "melt, quench and vibrations of the glass with PET-MAD, 6 runs (102 atoms): 2,076 to 2,611 s each on 4 vCPUs (AMD EPYC).", "r²SCAN relaxation of the glass in our DFT code, 6 runs (102 atoms): 250 to 768 s each on 16 vCPUs (AMD EPYC, Intel Xeon).", "levels of the glass in our DFT code, once with HSE06 and twice with dielectric-dependent PBE0, 6 runs (102 atoms): 249 to 305 s each on 16 vCPUs (AMD EPYC).", "melt and quench of the insulator on the channel with PET-MAD, 10 runs (230 atoms): 786 to 1,246 s each on 16 vCPUs (AMD EPYC, Intel Xeon).", "r²SCAN relaxation of the stack in our DFT code, 10 runs (230 atoms): 304 to 560 s each on 16 vCPUs (AMD EPYC, Intel Xeon)."]}